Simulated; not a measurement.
{"formula": "LaAlO3", "space_group": "R-3c", "property": "a dopant's or impurity's charge states, levels and formation energy", "of": {"defect": "Na on La's site"}, "series": ["Guests on La's site in LaAlO3 (R-3c)", "Na on La's site in different crystals"], "results": {"r²SCAN": {"method": {"name": "r²SCAN supercell at one k-point, searched from several starting structures in PBEsol, corrected for its size, and set against HSE06's band edges, with the energies of the states that are stable or nearly so from a larger supercell of 200 atoms", "program": "VASP 6.6.1 for the supercells and the alignment of the band edges, and our DFT code for the host's permittivities, gap in HSE06 and competing phases, with our own scripts for the search, the relaxations and the size correction", "known_error": "As it's run here, against 16 measured levels of s and p elements on a site (12 in Si or Ge), this method was 0.09 eV off on average, or 7% of the gap (34% at worst), where guessing mid-gap is 31% off. That passed our mark. It gave no value for 2 more. The tests of the method as it's run here weren't blind: the calculation, and our rules for which values count, were refined after results on those cases had been seen, though nothing was fitted to them. Localised holes have come out as much as 0.8 eV too deep, which for Zn in Ga₂O₃ was 108% of the measured depth. Formation energies were checked only for 8 interstitial 3d metals in Si, and were 0.43 eV (16%) from measured ones on average, and mostly too low.", "formation_energies": "They are VASP's, all lowered by 0.04 eV, which is our DFT code's difference from it on single points at a charge of −2, each with its own elements. That is because VASP's PAW files here are lighter."}, "values": {"host_band_gap_in_HSE06_eV": 5.32, "stable_charges": [0, -1, -2], "further_charges_may_be_stable": true, "transition_levels": [{"charges": "0/-1", "above_valence_band_eV": null, "below_conduction_band_eV": null}, {"charges": "-1/-2", "rests_on": "the carrier's orbital in the distorted cell without it, which avoids self-interaction", "above_valence_band_eV": 0.84, "below_conduction_band_eV": 4.48, "kind": "hole localised at the defect"}], "formation_energy_with_fermi_level_at_valence_band_top_eV": {"0": 3.83, "-1": 3.97, "-2": 4.81}, "formation_energy_with_fermi_level_in_mid_gap_eV": -0.51, "growth_for_these_energies": {"favours_the_defect": "most", "chemical_potentials_from_elements_at_0_K_eV": {"Na": -1.84, "La": -7.53}, "in_equilibrium_with": ["O₂ gas at 1000 K and 1 bar", "solid NaAlO₂ from the Materials Project"]}, "unpaired_electrons": {"0": 0, "-1": 1, "-2": 0}, "capture_of_a_carrier": {"charge_before": -1, "captures": "electron", "zero_phonon_line_eV": 4.48, "relaxation_energy_eV": 0.93, "mean_phonon_energy_meV": 61, "huang_rhys_factor": 15.2, "classical_barrier_to_nonradiative_capture_eV": 3.39, "emission_peak_if_radiative_eV": 3.55, "emission_width_at_300_K_eV": 0.62}}, "bader_charges": {"method": "Bader's partition of r²SCAN's density in our DFT code, on VASP's structures and spins, in units of e. They are usually much smaller than formal charges.", "by_the_cell's_charge": {"0": {"guest": 0.89, "atom_that_it_replaces": 2.15, "nearest_neighbours": [{"element": "O", "count": 7, "mean_charge": -1.48, "in_the_perfect_crystal": -1.58}]}, "−2": {"guest": 0.89, "atom_that_it_replaces": 2.15, "nearest_neighbours": [{"element": "O", "count": 12, "mean_charge": -1.6, "in_the_perfect_crystal": -1.58}]}}}, "second_code": {"method": "Our DFT code repeated the stable states in r²SCAN as single points on VASP's structures and spins, with its own PAW files and its own energies of the elements. It then searched each for a lower electronic state, with the spin free and the atoms held. The structures, the band edges, any change in a larger supercell and any hydrogen-like estimate are taken from the first calculation, so those aren't checked. For a localised carrier only the closed shell at its structure was repeated, since its energy is taken from that.", "levels_above_valence_band": {"(−1/−2)": {"VASP_eV": 0.84, "dft_eV": 0.83, "difference_as_percent_of_the_gap": -0.3}}, "formation_energy_from_the_elements_in_mid_gap": {"VASP_eV": 5.24, "dft_eV": 5.19, "difference_as_percent": -0.8}, "search_by_charge": {"0": "It found no state more than 0.05 eV lower.", "−2": "It found no state more than 0.05 eV lower."}}}, "HSE06": {"method": {"name": "HSE06 supercell at one k-point, with the atoms relaxed from where r²SCAN left them after a search in PBEsol, and also from where the other hybrid did, and corrected for its size, with r²SCAN's changes of energy in a larger supercell of 200 atoms", "program": "Our DFT code, after the semilocal runs in VASP 6.6.1, with our own scripts for the search, the relaxations and the size correction", "known_error": "As it's run here, against 18 measured levels of s and p elements on a site (13 in Si or Ge), this method was 0.08 eV off on average, or 9% of the gap (36% at worst), and mostly too high, where guessing mid-gap is 32% off. That passed our mark. The tests of the method as it's run here weren't blind: the calculation, and our rules for which values count, were refined after results on those cases had been seen, though nothing was fitted to them. It usually binds a localised hole less deeply than the study in r²SCAN does."}, "values": {"host_band_gap_eV": 5.48, "stable_charges": [0, -2], "further_charges_may_be_stable": true, "transition_levels": [{"charges": "0/-2", "above_valence_band_eV": 0.6, "below_conduction_band_eV": 4.88}]}}, "DD-RSH-CAM": {"method": {"name": "DD-RSH-CAM supercell at one k-point, with the atoms relaxed from where r²SCAN left them after a search in PBEsol, and also from where the other hybrid did, and corrected for its size, with r²SCAN's changes of energy in a larger supercell of 200 atoms", "program": "Our DFT code, after the semilocal runs in VASP 6.6.1, with our own scripts for the search, the relaxations and the size correction", "known_error": "As it's run here, against 16 measured levels of s and p elements on a site (13 in Si or Ge), this method was 0.10 eV off on average, or 10% of the gap (42% at worst), and mostly too high, where guessing mid-gap is 31% off. That passed our mark. It gave no value for 2 more. The tests of the method as it's run here weren't blind: the calculation, and our rules for which values count, were refined after results on those cases had been seen, though nothing was fitted to them. Localised holes have come out over 1 eV too deep, which for Li in MgO is over 150% of the measured depth."}, "values": {"host_band_gap_eV": 6.42, "stable_charges": [0, -2], "further_charges_may_be_stable": true, "transition_levels": [{"charges": "0/-2", "above_valence_band_eV": 1.37, "below_conduction_band_eV": 5.05}]}}}, "formation_energy_from_the_elements_in_mid_gap": {"about": "The guest comes from its element at 0 K, and any atom that it replaces returns to its own, so no compound limits their chemical potentials. The Fermi level is in the middle of HSE06's gap, and each method has its own lowest charge there. The elements have r²SCAN's structures and magnetic orders in each method, but for weak moments and moves worth under 0.05 eV, and any change that r²SCAN found in a larger supercell is added in each. Unless it's noted otherwise, the r²SCAN and rev-vdW-DF2 values are VASP's, shifted by our DFT code's difference from it on single points in r²SCAN. The HSE06 value comes from the same code and supercells as its levels, with no dispersion forces. The rev-vdW-DF2 value comes from single points in VASP on r²SCAN's structures and spins, at each charge within 0.5 eV of the lowest in r²SCAN. HSE06's and rev-vdW-DF2's formation energies haven't been checked against measurements. HSE06's value rests on elemental La, and a hybrid is poorly suited to a metal with partly filled d bands.", "r²SCAN": {"program": "VASP, shifted towards our DFT code", "charge": -2, "energy_eV": 5.19}, "HSE06": {"program": "our DFT code", "charge": -2, "energy_eV": 5.04, "by_charge_with_fermi_level_at_valence_band_top_eV": {"0": 9.32, "−2": 10.51}}, "rev-vdW-DF2": {"program": "VASP, shifted towards our DFT code", "charge": -2, "energy_eV": 4.91}, "agreement": {"on_the_sign": "they agree", "spread_eV": 0.28, "spread_as_percent_of_the_mean_size": 6}}, "explaining_quantities": {"about": "These are for the first supercell, and the charges that came out stable, except those whose energy is only an estimate. Each functional relaxes from the last one's structure, and stops once it's predicted to gain under 8 meV more (16 in r²SCAN, after its first step), so distances may be a few hundredths of an Å off its own minimum, or still the last one's. One k-point can split bonds that should be equal, by as much as 6% for a soft centre in a narrow gap, and so a splitting of that size doesn't show a real distortion. A guest's move off its site may be false too. Orbitals are Kohn–Sham ones at the supercell's one k-point, which misses the band edges, and count from that functional's own valence-band top with no correction for the cell's charge, so they aren't transition levels. The nearest atoms needn't all be bonded.", "host_band_edges_on_r²SCAN's_structure_with_the_mean_potentials_aligned": {"r²SCAN": {"valence_band_top_eV": 0.0, "conduction_band_bottom_eV": 4.39}, "HSE06": {"valence_band_top_eV": -0.78, "conduction_band_bottom_eV": 4.54}}, "host_static_permittivity_in_r²SCAN_principal_values": [26.1, 26.1, 29.2], "r²SCAN": {"moments_and_shares": "within VASP's atomic spheres", "nearest_atoms_of_the_replaced_atom_Å": {"O": [2.52, 2.52, 2.53, 2.68, 2.68, 2.68, 2.68, 2.68, 2.68, 2.84, 2.85, 2.85]}, "by_charge": {"0": {"nearest_atoms_Å": {"O": [2.24, 2.46, 2.49, 2.54, 2.55, 2.65, 2.67, 2.79, 2.87, 2.92, 3.01], "Al": [2.96]}, "guest_off_its_site_Å": 0.33, "largest_move_of_a_host_atom_Å": 1.19, "the_cell's_moment_μB": 0, "highest_filled_orbital": {"eV": -0.08, "percent_on_the_guest": 0}, "lowest_empty_orbital": {"eV": 3.25, "percent_on_the_guest": 0}}, "-1": {"nearest_atoms_Å": {"O": [2.52, 2.59, 2.66, 2.66, 2.67, 2.67, 2.67, 2.78, 2.85, 2.86, 2.88, 2.96]}, "guest_off_its_site_Å": 0.12, "largest_move_of_a_host_atom_Å": 0.35, "percent_of_the_trapped_carrier_on_the_guest": 0}, "-2": {"nearest_atoms_Å": {"O": [2.55, 2.57, 2.6, 2.7, 2.73, 2.73, 2.78, 2.78, 2.79, 2.85, 2.89, 2.89]}, "guest_off_its_site_Å": 0.01, "largest_move_of_a_host_atom_Å": 0.37, "the_cell's_moment_μB": 0, "highest_filled_orbital": {"eV": -0.01, "percent_on_the_guest": 0}, "lowest_empty_orbital": {"eV": 4.82, "percent_on_the_guest": 0}}}}, "HSE06": {"moments_and_shares": "Hirshfeld's and Voronoi's, in our DFT code", "nearest_atoms_of_the_replaced_atom_Å": {"O": [2.49, 2.49, 2.5, 2.68, 2.68, 2.68, 2.69, 2.69, 2.69, 2.87, 2.87, 2.88]}, "by_charge": {"0": {"nearest_atoms_Å": {"O": [2.48, 2.49, 2.55, 2.58, 2.68, 2.69, 2.79, 2.87, 2.92, 3.01], "Al": [2.97]}, "guest_off_its_site_Å": 0.32, "largest_move_of_a_host_atom_Å": 1.23, "the_cell's_moment_μB": 0, "highest_filled_orbital": {"eV": -0.06, "percent_on_the_guest": 0}, "lowest_empty_orbital": {"eV": 5.21, "percent_on_the_guest": 0}}, "-2": {"nearest_atoms_Å": {"O": [2.53, 2.57, 2.57, 2.71, 2.72, 2.76, 2.76, 2.79, 2.8, 2.88, 2.9, 2.92]}, "guest_off_its_site_Å": 0.01, "largest_move_of_a_host_atom_Å": 0.41, "the_cell's_moment_μB": 0, "highest_filled_orbital": {"eV": -0.03, "percent_on_the_guest": 0}, "lowest_empty_orbital": {"eV": 6.0, "percent_on_the_guest": 0}}}}, "DD-RSH-CAM": {"moments_and_shares": "Hirshfeld's and Voronoi's, in our DFT code", "nearest_atoms_of_the_replaced_atom_Å": {"O": [2.5, 2.5, 2.51, 2.68, 2.68, 2.68, 2.69, 2.69, 2.69, 2.86, 2.87, 2.87]}, "by_charge": {"0": {"nearest_atoms_Å": {"O": [2.48, 2.5, 2.56, 2.58, 2.68, 2.69, 2.8, 2.88, 2.91, 3.0], "Al": [2.98]}, "guest_off_its_site_Å": 0.3, "largest_move_of_a_host_atom_Å": 1.27, "the_cell's_moment_μB": 0, "highest_filled_orbital": {"eV": -0.09, "percent_on_the_guest": 0}, "lowest_empty_orbital": {"eV": 6.57, "percent_on_the_guest": 1}}, "-2": {"nearest_atoms_Å": {"O": [2.55, 2.58, 2.59, 2.72, 2.73, 2.76, 2.77, 2.79, 2.8, 2.87, 2.9, 2.91]}, "guest_off_its_site_Å": 0.01, "largest_move_of_a_host_atom_Å": 0.39, "the_cell's_moment_μB": 0, "highest_filled_orbital": {"eV": -0.04, "percent_on_the_guest": 0}, "lowest_empty_orbital": {"eV": 7.02, "percent_on_the_guest": 0}}}}}, "structure": {"host": {"relaxed_in": "r²SCAN", "relaxed_by": "our DFT code", "cell": {"a": 5.369, "c": 13.111}, "sites": [["La", "6a", 0, 0, 0.25], ["Al", "6b", 0, 0, 0], ["O", "18e", 0.47, 0, 0.25]], "starting_structure": "a measured one from the Crystallography Open Database"}, "defect_in_r²SCAN": {"supercell_vectors_Å": [[-5.369, 3.1, 8.74], [-5.369, -3.1, -8.74], [0.0, -6.199, 8.74]], "the_16_nearest_atoms_from_the_guest_by_charge_Å": {"0": [["O", 0.62, 1.75, -1.26], ["O", 1.41, -2.01, -0.15], ["O", -1.34, -2.09, -0.11], ["O", 0.03, -1.4, 2.13], ["O", -1.24, 1.03, 1.97], ["O", -2.6, 0.37, -0.33], ["O", 1.52, 0.88, 2.01], ["O", -1.19, -0.61, -2.44], ["O", 1.31, 2.54, -0.15], ["O", 2.88, 0.33, -0.32], ["Al", 0.07, -2.82, 0.89], ["O", 1.48, -0.64, -2.54], ["Al", 0.09, 0.25, 3.04], ["Al", -2.56, -1.26, -1.27], ["O", -1.37, 2.89, -0.08], ["Al", -2.59, 1.8, 0.9]], "-1": [["O", 0.04, 1.53, -2.0], ["O", 1.39, -2.18, 0.15], ["O", -1.36, -2.28, 0.18], ["O", -2.66, 0.14, -0.04], ["O", -1.27, 0.76, 2.22], ["O", 1.39, 0.7, 2.18], ["O", -1.27, -0.88, -2.18], ["O", 1.46, -0.8, -2.22], ["O", 2.84, 0.15, -0.05], ["O", 1.41, 2.48, 0.17], ["O", -1.33, 2.55, 0.15], ["O", 0.02, -1.64, 2.46], ["Al", 0.06, 0.05, -3.15], ["Al", -2.6, -1.49, -0.98], ["Al", 0.06, -3.03, 1.17], ["Al", 2.71, -1.49, -0.99]], "-2": [["O", -0.02, 1.48, -2.08], ["O", 1.31, -2.21, 0.04], ["O", -1.31, 0.74, 2.12], ["O", 1.43, 0.65, 2.2], ["O", -2.72, 0.1, -0.14], ["O", -1.43, -2.33, 0.11], ["O", 1.32, 2.44, 0.11], ["O", 2.77, 0.11, -0.14], ["O", -1.32, -0.94, -2.27], ["O", 1.42, -0.84, -2.33], ["O", -0.03, -1.67, 2.36], ["O", -1.42, 2.52, 0.04], ["Al", 0.0, 0.01, -3.24], ["Al", 0.0, 0.01, 3.24], ["Al", 0.0, -3.06, 1.08], ["Al", 2.65, -1.53, -1.08]]}}}, "notes": {"on all the methods": ["Charges from 0 to −2 were calculated, in a supercell of 80 atoms whose images lie 10.7 Å apart. There, at one mean-value k-point, away from Γ, VASP relaxed 41 defect structures with PBEsol, and then, with r²SCAN, the best at each charge that the defect held. A relaxation stops, often at its first step in the second functional, once it is predicted to gain under 4 meV more in the first or 8 meV in the second (16 after its first step), and that gain is counted. One that runs out of steps may have up to 50 meV left. The size correction (after Kumagai and Oba) uses a static permittivity of 26 to 29 by axis. Of the structures in PBEsol, 24 began from random distortions, at charges of 0 and −2, and eleven of these came to no usable end. Where PBEsol left other forms near the best there, the lowest few were relaxed in r²SCAN too. Last, two in PBEsol began from the best structure of a nearby charge. That stage found no clearly lower state that is counted. Since the first supercell's size can decide between close structures, four more of them, at charges of 0 and −2, were relaxed in r²SCAN in a larger one too. No clearly lower state came of that.", "Much of the conduction-band bottom lies on La, whose 4f levels r²SCAN misplaces, so the defect's levels are less sure than usual. No run was made at a positive charge, since the search stops where PBEsol shows no level of the defect's own for more holes, so such a state isn't ruled out.", "This Na has no valence electron left to give once the defect's charge is −2, so at 0 the further holes are on the host's atoms.", "Only the nearest neighbours are listed, so longer bonds may be left out.", "Every value leaves out spin–orbit coupling, which in r²SCAN hardly changes the host's gap.", "The host was relaxed with its symmetry kept. On a coarser k-mesh that both codes took, VASP's gap with the supercell's PAW files differs from our DFT code's in HSE06 by +0.005 eV (+0.1%), and in DD-RSH-CAM by +0.012 eV (+0.2%).", "DD-RSH-CAM's share of exact exchange comes from the electronic permittivity in r²SCAN, and wasn't made self-consistent. Fitted to the screening in the random-phase approximation on r²SCAN's bands, its inverse range is 1.53 Å⁻¹.", "The search can still miss a lower structure. In 91 settled defects of a random sample, twelve further random starting structures at each charge that they held lowered the least energy at some Fermi level by over 0.1 eV in 11, in r²SCAN's first supercell. The median of those falls was 0.4 eV (17% of the gap), and the largest 1.9 eV. Counting unstable charges too, 27 of 424 states fell by over 0.1 eV. This record's values include no such further random structures.", "To scale any error here, 0.1 eV is 1.9% of this crystal's gap in HSE06. The tests and other runs of ours that the methods' notes cite mostly used earlier builds of the programs."], "on r²SCAN": ["Aligned by the mean electrostatic potential, HSE06's valence-band top lies 0.78 eV below r²SCAN's, and its conduction-band bottom 0.14 eV above r²SCAN's, whose gap is 4.39 eV with the supercell's settings. Unless it is said below, a deep level stays put while those edges move, so its depth changes by that edge's shift.", "With r²SCAN, VASP also relaxed the states that are stable or nearly so in a larger supercell, of 200 atoms whose images lie 14.2 Å apart, and corrected them likewise. That changed their energies by +0.05 eV at 0, +0.04 eV at −1 with the hole trapped, +0.07 eV at −1 with the hole trapped in another way and +0.03 eV at −2. The results include those changes, while the structures and the relaxation that follows a capture are the first cell's. Any other charge takes the change of the nearest one that was repeated without a trapped carrier. Counting from the valence-band top, the first cell alone gave (0/−1) unsettled at 0.15 eV; (−1/−2) at 0.86 eV.", "The level (0/−1) isn't settled, since if the localised hole comes out too deep, it comes out too near the valence band. The crossing (0/−2) doesn't depend on that, and lies 0.49 eV above the valence-band top. At the level (−1/−2) the hole is localised on a single O (one with 2 Al, 3 La and 1 Na neighbours). Its energy is taken from the orbital that it empties, in the distorted cell with that orbital filled, since r²SCAN would spread it out, and moves with the valence-band top from r²SCAN to HSE06.", "At a charge of −2, it has 12 O at 2.55 to 2.89 Å, where La had 12 O at 2.52 to 2.85 Å. At a charge of 0, it has 9 O at 2.24 to 2.87 Å, where La had 12 O at 2.52 to 2.85 Å (of which 3 O are now 2.92 to 3.19 Å away), and lies 0.3 Å off the site, and one O atom has moved 1.2 Å towards the defect's site, and two O have formed a bond of 1.52 Å. At a charge of −1 the defect has the localised hole. 58% of its orbital is on one O, with 14% in all on two more O nearby. The first O's 2 bonds to Al, of 1.88 Å, lengthen by 0.05 Å, its 3 bonds to La, of 2.48 to 2.79 Å, change by between −0.01 and +0.23 Å, and its bond to Na, of 2.70 Å, shortens by 0.03 Å.", "At a charge of −1 the defect can capture an electron from the conduction-band bottom, which frees 4.48 eV. The atoms then move, by 2.4 amu^½ Å in mass-weighted distance, and give 0.93 eV to phonons, so the emission peaks at 3.55 eV. Of that relaxation, 0.37 eV is the correction for the cell's size, mostly for the ions' polarisation beyond it. The motion and its forces are only those within the cell. By the forces that set off that motion, the phonons' mean energy is 61 meV, and so the Huang–Rhys factor is 15. That makes the band 0.56 eV wide at half its height in the cold, and 0.62 eV at 300 K. The two states' parabolas cross 3.4 eV up, which is the classical barrier to capture without light. Any error in HSE06's gap passes into these energies. Stiff modes rule the phonons' mean energy, so the Huang–Rhys factor is a lower bound. In our tests of an earlier version of this method in GaN, emission peaks were 0.15 to 0.9 eV too low, or 4 to 26% of its gap.", "By this method a hole also traps itself in the perfect crystal, by 0.36 eV, so no more than the rest of its depth binds it to the defect.", "These numbers aren't settled, and are only for information. Counted from the valence-band top, the runs put the level (0/−1) at 0.14 eV.", "O₂ is taken as no richer than at 1000 K and 1 bar, and all else is at 0 K. With the Fermi level less than 2.91 eV below the conduction-band bottom its energy is below zero, so it would form until it had pushed the Fermi level back.", "HSE06 often makes so wide a gap too narrow, by a few tenths of an eV or, in the widest, by over 2 eV, so levels may lie further from one edge or both than is given, and one just inside the true gap may be missed. The edges' error also passes into the formation energies of charged states, and of those with a shallow or localised carrier.", "The chemical potentials rest on energies at 0 K in r²SCAN, by our DFT code, of the elements, the host and any competing phases, each relaxed within its symmetry and searched for lower magnetic states in small cells. Those phases were picked from lists of known and predicted crystals by earlier calculations and learned potentials' estimates, so one may have been missed. Unmeasured cells that seem to be only the host with a little of the guest weren't counted.", "The formation energy depends only on the difference between the two chemical potentials, and other pairs may give the same.", "Between the charges 0 and −2 this Na's Bader charge changes by only 0.01 e, so the carriers that make that difference probably lie mostly on the host's atoms."], "on HSE06": ["Our DFT code then relaxed the perfect cell and five of the defect's structures in HSE06, on the same lattice. The perfect cell's atoms moved by up to 0.03 Å, which gained 0.03 eV, and the defect's structures were given the same moves beforehand. The valence-band top and the gap of 5.48 eV are HSE06's by our DFT code for the crystal's own cell, whose atoms were relaxed likewise, but on a k-mesh and with its symmetry kept. That widened the gap by 0.16 eV.", "At each structure's end our DFT code searched for a lower electronic state, with the net spin free. The atoms were held in that search, so it can miss a state that is lower only once they have moved. For the states that count it found none more than 0.03 eV lower.", "At a charge of −1 the defect was also relaxed from the structure and spin that it has in DD-RSH-CAM, which gave no clearly lower state that it holds tightly.", "With r²SCAN, VASP also relaxed the states that are stable or nearly so in a larger supercell, of 200 atoms whose images lie 14.2 Å apart, and corrected them likewise. That changed their energies by +0.05 eV at 0, +0.04 eV at −1 and +0.03 eV at −2. HSE06 wasn't run in that cell, and its energies at those charges are given the same changes. Any other charge takes the change of the nearest one that was repeated without a trapped carrier. Where its own hole is spread and not trapped, that state takes the change of the one without it.", "As the Fermi level rises through the gap, the defect's charge goes from 0 to −2. (0/−2) lies 0.60 eV above the valence-band top and 4.88 eV below the conduction-band bottom. It takes more than one electron at once, but there the charge −1 lies 0.09 eV higher, so near that a negative U isn't shown. No positive state was found to be stable in the gap.", "Counting from the valence-band top, the study from r²SCAN's energies, in HSE06's gap of 5.32 eV on r²SCAN's structure, has (0/−1) unsettled at 0.14 eV; (−1/−2) at 0.84 eV. That study's energy at a charge of −1 isn't plain r²SCAN's, whose self-interaction tends to spread a carrier. The trapped hole's energy is taken from its orbital, as calculated in the same structure without that carrier.", "At a charge of −2, it has 12 O at 2.53 to 2.92 Å, where La had 12 O at 2.50 to 2.87 Å.", "The defect's own relaxation in HSE06 gained 0.09 eV at 0, 0.27 eV at −1 and 0.06 eV at −2. With self-interaction taken out, the study in r²SCAN traps a hole 0.84 eV from the valence-band top, at a charge of −1. Methods can differ by half an eV or more on such a carrier, even on one structure.", "The following capture's numbers are only for information, and aren't settled, since one of its two states isn't counted as stable. At a charge of 0 the defect can capture an electron from the conduction-band bottom, which frees 4.80 eV. The atoms then move, by 5.8 amu^½ Å in mass-weighted distance, and give 4.83 eV to phonons, which is more than that, so it gives off no light. Of that relaxation, 0.40 eV is the correction for the cell's size, mostly for the ions' polarisation beyond it. The motion and its forces are only those within the cell. By the forces that set off that motion, the phonons' mean energy is 63 meV, and so the Huang–Rhys factor is 77. The two states' parabolas cross 0.00 eV up, which is the classical barrier to capture without light. Any error in HSE06's gap passes into these energies. This capture is at the level (0/−1), 0.68 eV above the valence-band top and 4.80 eV below the conduction-band bottom. That isn't among the levels above, since the state at a charge of −1 misses being stable by 0.09 eV where it comes nearest. In that state, with one unpaired electron and 59% of the atoms' spin on one O, it has 12 O at 2.53 to 2.95 Å, where La had 12 O at 2.50 to 2.87 Å.", "HSE06 often makes so wide a gap too narrow, by a few tenths of an eV or, in the widest, by over 2 eV, so levels may lie further from one edge or both than is given, and one just inside the true gap may be missed."], "on DD-RSH-CAM": ["Our DFT code then relaxed the perfect cell and five of the defect's structures in DD-RSH-CAM, on the same lattice. The perfect cell's atoms moved by up to 0.02 Å, which gained 0.02 eV, and the defect's structures were given the same moves beforehand. The valence-band top and the gap of 6.42 eV are DD-RSH-CAM's by our DFT code for the crystal's own cell, whose atoms were relaxed likewise, but on a k-mesh and with its symmetry kept. That widened the gap by 0.10 eV. DD-RSH-CAM's share of exact exchange falls from 100% at short range to 23% at long range, which is the inverse of the crystal's electronic permittivity, and is half way between at 0.3 Å.", "At each structure's end our DFT code searched for a lower electronic state, with the net spin free. The atoms were held in that search, so it can miss a state that is lower only once they have moved. For the states that count it found none more than 0.03 eV lower.", "At a charge of −1 the defect was also relaxed from the structure and spin that it has in HSE06, which gave no clearly lower state that it holds tightly.", "With r²SCAN, VASP also relaxed the states that are stable or nearly so in a larger supercell, of 200 atoms whose images lie 14.2 Å apart, and corrected them likewise. That changed their energies by +0.05 eV at 0, +0.04 eV at −1 and +0.03 eV at −2. DD-RSH-CAM wasn't run in that cell, and its energies at those charges are given the same changes. Any other charge takes the change of the nearest one that was repeated without a trapped carrier. Where its own hole is spread and not trapped, that state takes the change of the one without it.", "As the Fermi level rises through the gap, the defect's charge goes from 0 to −2. (0/−2) lies 1.37 eV above the valence-band top and 5.05 eV below the conduction-band bottom. It takes more than one electron at once, but there the charge −1 lies 0.05 eV higher, so near that a negative U isn't shown. No positive state was found to be stable in the gap.", "Counting from the valence-band top, the study from r²SCAN's energies, in HSE06's gap of 5.3 eV, has (0/−1) unsettled at 0.14 eV; (−1/−2) at 0.84 eV. That puts (−1/−2) 4.48 eV below HSE06's conduction-band bottom. That study's energy at a charge of −1 isn't plain r²SCAN's, whose self-interaction tends to spread a carrier. The trapped hole's energy is taken from its orbital, as calculated in the same structure without that carrier.", "At a charge of −2, it has 12 O at 2.55 to 2.91 Å, where La had 12 O at 2.50 to 2.87 Å.", "The defect's own relaxation in DD-RSH-CAM gained 0.10 eV at 0, 0.66 eV at −1 and 0.04 eV at −2. With self-interaction taken out, the study in r²SCAN traps a hole 0.84 eV from the valence-band top, at a charge of −1. Methods can differ by half an eV or more on such a carrier, even on one structure.", "The following capture's numbers are only for information, and aren't settled, since one of its two states isn't counted as stable. At a charge of 0 the defect can capture an electron from the conduction-band bottom, which frees 4.99 eV. The atoms then move, by 6.0 amu^½ Å in mass-weighted distance, and give 5.03 eV to phonons, which is more than that, so it gives off no light. Of that relaxation, 0.38 eV is the correction for the cell's size, mostly for the ions' polarisation beyond it. The motion and its forces are only those within the cell. By the forces that set off that motion, the phonons' mean energy is 53 meV, and so the Huang–Rhys factor is 95. The two states' parabolas cross 0.00 eV up, which is the classical barrier to capture without light. Any error in DD-RSH-CAM's gap passes into these energies. This capture is at the level (0/−1), 1.43 eV above the valence-band top and 4.99 eV below the conduction-band bottom. That isn't among the levels above, since the state at a charge of −1 misses being stable by 0.05 eV where it comes nearest. In that state, with one unpaired electron and 78% of the atoms' spin on one O, it has 12 O at 2.49 to 3.02 Å, where La had 12 O at 2.50 to 2.87 Å.", "In our tests on oxides of Zn, Cd or main-group metals, DD-RSH-CAM's gap was usually wider than the measured one, in nine of them by 0.7 eV on average. So this gap may be too wide, and levels may lie nearer one edge or both than is given."]}, "run_times": ["HSE06 single point, with a search for lower states, in our DFT code, 2 runs (80 atoms): 293 to 839 s each on 8 vCPUs (AMD EPYC, Intel Xeon).", "HSE06 relaxation, with a search for lower states, in our DFT code, 6 runs (80 atoms): 427 to 2,299 s each on 8 vCPUs (AMD EPYC, Intel Xeon).", "HSE06 band edges of the host in our DFT code (10 atoms): 9 s on 16 vCPUs (AMD EPYC).", "HSE06 relaxation of the host's own cell in our DFT code (10 atoms): 35 s on 8 vCPUs (Intel Xeon).", "HSE06 band edges of the host in our DFT code (10 atoms): 36 s on 8 vCPUs (Intel Xeon).", "DD-RSH-CAM single point, with a search for lower states, in our DFT code, 2 runs (80 atoms): 439 to 1,126 s each on 8 vCPUs (AMD EPYC, Intel Xeon).", "DD-RSH-CAM relaxation, with a search for lower states, in our DFT code, 7 runs (80 atoms): 1,020 to 2,964 s each on 8 vCPUs (AMD EPYC, Intel Xeon).", "DD-RSH-CAM band edges of the host in our DFT code (10 atoms): 19 s on 16 vCPUs (AMD EPYC).", "DD-RSH-CAM relaxation of the host's own cell in our DFT code (10 atoms): 54 s on 8 vCPUs (Intel Xeon).", "DD-RSH-CAM band edges of the host in our DFT code (10 atoms): 38 s on 8 vCPUs (AMD EPYC).", "HSE06 single point of a reference in our DFT code, 2 runs (1 to 4 atoms): 18 to 67 s each on 8 vCPUs (AMD EPYC).", "r²SCAN single point, with a search for lower states, in our DFT code, 4 runs (80 atoms): 47 to 413 s each on 8 vCPUs (AMD EPYC, Intel Xeon).", "r²SCAN single point of a reference in our DFT code, 2 runs (1 to 4 atoms): 4 to 5 s each on 8 vCPUs (AMD EPYC)."]}